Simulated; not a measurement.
{"formula": "Hf2GeSb3", "space_group": "P-4m2", "property": "plasma frequency and Fermi velocity", "method": {"name": "r²SCAN", "program": "The DFT code and BoltzTraP2 26.3.1", "known_error": "In our tests on 28 metals, its plasma frequencies missed the measured ones by 13% in the median and were mostly too high, most of all in the magnets Fe and FeSn, at 1.7 and 2.6 times the measured."}, "notes": ["BoltzTraP2 interpolated the bands from 360 irreducible k-points. The sums over the Fermi surface are at 300 K, without spin–orbit coupling. The plasma frequency is Drude's, unscreened. All electrons are taken to have one mean free path λ, which isn't calculated. Correlations that make electrons heavier are left out."], "structure": {"cell": {"a": 3.943, "c": 8.6}, "sites": [["Hf", "2g", 0, 0.5, 0.2576], ["Ge", "1a", 0, 0, 0], ["Sb", "1b", 0.5, 0.5, 0], ["Sb", "2g", 0, 0.5, 0.6143]], "relaxed_in": "r²SCAN", "starting_structure": "a calculated one, made by putting other elements into a structure from the Materials Project or the Crystallography Open Database and relaxing it with the learned potential PET-OMat"}, "values": {"plasma_frequency_eV": 3.6, "rms_fermi_velocity_1e5_m_per_s": 5.88, "resistivity_times_mean_free_path_1e-16_ohm_m2": 24.8, "lowest_plasma_frequency_eV": 2.11, "highest_plasma_frequency_eV": 4.15, "resistivity_times_mean_free_path_along_best_axis_1e-16_ohm_m2": 19.4, "resistivity_times_mean_free_path_along_worst_axis_1e-16_ohm_m2": 56.1}, "ground_state": {"method": "r²SCAN", "program": "dft", "energy_above_hull_meV_per_atom": 4, "magnetic_order": "none"}, "notes_on_the_results": {"notes": ["The plasma frequency is 4.15 eV in the ab plane and 2.11 along c, with a root mean square of 3.60. On their own k-mesh, these sums have 0.32 states per eV and atom at the Fermi level.", "The resistivity times λ is 19.4 × 10⁻¹⁶ Ω m² in the ab plane and 56.1 along c, with a harmonic mean of 24.8."]}, "run_times": {"this_property": ["r²SCAN single point with band energies, 2 runs (6 atoms, 384 k-points): 17 s (bands at 72 k-points) and 23 s (bands at 164 k-points) on 4 vCPUs (AMD EPYC).", "r²SCAN single point with band energies, 3 runs (6 atoms, 384 k-points): from 12 s (bands at 360 k-points) to 17 s (bands at 320 k-points) on 16 vCPUs (AMD EPYC), summing to 44 s.", "BoltzTraP2, band interpolation and Boltzmann transport, 3 runs (6 atoms, 4 bands): from 5 s (164 irreducible k-points) to 6 s (360 irreducible k-points) on 4 vCPUs (Intel Xeon), summing to 17 s.", "Together these used 16 vCPU-minutes."]}}